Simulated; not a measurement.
{"formula": "Y2GeSe", "space_group": "I4_1/amd", "property": "relaxed structure and formation energy", "method": {"name": "r²SCAN+rVV10", "program": "dft", "known_error": "On compounds with a large volume per atom in our tests, it missed measured formation enthalpies by 0.06 eV per atom and volumes by 1.7% on average. Its competing phases and elements may have used one too. Put on one zero, their energies agreed within 0.13 meV per atom in nine of ten, but about one magnetic run in fifty ended in another state."}, "notes": ["A learned potential took the relaxation's first steps, and DFT finished it. No distortion of lower symmetry was looked for, except any that an order of spins or orbitals brings, so the crystal may be unstable against one.", "The hull is built from a list of measured and predicted phases of these elements, in the same method. Most of those were relaxed by a learned potential and then loosely by DFT, which in a few left the potential's cell as it was.", "In our tests the cohesive energies of 22 transition metals missed by 0.4 eV per atom on average, and a compound carries its elements' errors in proportion.", "The states at the Fermi level are averaged over about 0.1 eV.", "The formation energy is relative to hcp Y (ferromagnetic in r²SCAN+rVV10, unlike the real metal; the moments lower that metal by about 40 meV per Y atom), diamond Ge and trigonal Se."], "caution": "Some of these results are doubtful; see the notes after them.", "values": {"formation_energy_eV_per_atom": -1.663, "energy_above_hull_meV_per_atom": 0, "cohesive_energy_eV_per_atom": 5.53, "band_gap_eV": 0.0, "states_at_fermi_level_per_eV_per_atom": 0.12, "unenhanced_sommerfeld_coefficient_mJ_per_K2_per_mol_of_atoms": 0.28, "density_g_per_cm3": 5.56, "volume_Å3_per_atom": 24.62, "magnetic_order": "none", "dimensions_of_bonding": 3, "is_polar": false, "nearest_neighbours_Å": {"Y–Ge": 2.87, "Y–Se": 2.9}, "neighbours": {"Y": "3 Ge (1 at 2.87 and 2 at 2.90 Å) and 3 Se (2 at 2.90 and 1 at 2.98 Å)", "Ge": "6 Y (2 at 2.87 and 4 at 2.90 Å) [octahedron]", "Se": "6 Y (4 at 2.90 and 2 at 2.98 Å) [SeY₆ octahedron]"}, "lowest_mixture_of_other_formulas": [{"formula": "Y3GeSe2", "space_group": "Immm", "share_of_atoms": 0.75, "formation_energy_eV_per_atom": -1.843, "structure_is_from": "OQMD"}, {"formula": "YGe", "space_group": "Cmcm", "share_of_atoms": 0.25, "formation_energy_eV_per_atom": -1.006, "structure_is_from": "the Materials Project"}], "energy_above_that_mixture_meV_per_atom": -29}, "structure": {"origin_choice": 2, "cell": {"a": 5.804, "c": 11.69}, "sites": [["Y", "8e", 0, 0.25, 0.1201], ["Ge", "4a", 0, 0.75, 0.125], ["Se", "4b", 0, 0.25, 0.375]], "relaxed_in": "r²SCAN+rVV10", "before_relaxation": {"source": "a guess, made by putting other elements into another crystal's structure, and relaxing or resizing it with learned potentials", "space_group": "I4_1/amd", "origin_choice": 2, "cell": {"a": 5.834, "c": 11.78}, "sites": [["Y", "8e", 0, 0.25, 0.1172], ["Ge", "4a", 0, 0.75, 0.125], ["Se", "4b", 0, 0.25, 0.375]]}}, "notes_on_the_results": {"notes": ["Through its 3 Se, Y shares edges with 2 Y, and corners with 11 Y (Y–Se–Y 89 to 180°). That count leaves out Ge.", "Learned potentials relaxed some other structures of this formula and put them higher, and DFT didn't calculate them, so one may still be lower. The nearest is in space group R-3m, and is estimated to lie about 15 meV per atom higher.", "The relaxed crystal is itself among the listed phases, one built by analogy with a form of Y₂GeS.", "No lower state came from starting with parallel spins.", "It has no gap, as the valence and conduction bands overlap, by at least 0.48 eV."]}, "run_times": {"relaxation_and_ground_state": ["The learned potential PET-MAD, first guess at the structure, which DFT may not use (8 atoms): 11 s on 4 vCPUs (AMD EPYC).", "r²SCAN+rVV10 single point, 5 runs (8 atoms): from 11 s (75 k-points, spin-polarised) to 15 s (432 k-points) on 4 vCPUs (AMD EPYC), summing to 63 s.", "r²SCAN+rVV10 relaxation (8 atoms, 200 k-points, 5 steps): 15 s on 16 vCPUs (AMD EPYC).", "r²SCAN+rVV10 single point with band energies, 2 runs (8 atoms, 245 k-points): 10 s (bands at 105 k-points) and 17 s (bands at 337 k-points) on 16 vCPUs (AMD EPYC).", "r²SCAN+rVV10 single point with band energies, 2 runs (8 atoms, 245 k-points): 11 s (bands at 20 k-points) and 12 s (bands at 13 k-points) on 4 vCPUs (AMD EPYC).", "Together these used 18 vCPU-minutes."]}}